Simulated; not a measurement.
{"conductor": "Nb (bcc)", "boundary": "Σ7 (321)[-111] symmetric tilt boundary", "disorientation_deg": 38.2, "series": ["The resistance of grain boundaries in Nb (bcc): symmetric tilt about [-111]", "The resistance of grain boundaries in Nb (bcc): symmetric tilt about [11-2]", "The resistance of the Σ7 (321)[-111] symmetric tilt boundary in cubic conductors"], "method": "Landauer transmission at zero bias between two semi-infinite perfect crystals, from plane-wave PAW DFT in our DFT code, in r²SCAN, PBEsol and LAK (the meta-GGA of Lebeda, Aschebrock and Kümmel), all on one structure. The junction's potential comes from a slab of 56 atoms, with about 15 Å or more of each crystal, k-points that span 38 Å or more, a Gaussian smearing of 0.1 eV and no search for lower electronic states. Each crystal's potential comes from a bulk run of its own. The plane waves fade out smoothly around 330 eV in r²SCAN, 300 eV in PBEsol and 570 eV in LAK. The conductance per area, G, is averaged over the electrons' energies at 300 K, with the atoms at rest, and is summed over 614 inequivalent k-points in r²SCAN, which the program refined. With G₁ and G₂ the perfect crystals' ballistic conductances, the specific resistance is 1/G − (1/G₁ + 1/G₂)/2, a formula that takes the arriving electrons' directions to be randomised. 1 fΩ m² is 10⁻¹⁵ Ω m². In r²SCAN, PBEsol and LAK we left out the program's second self-consistent run, at 300 K and on refined k-points.", "structure_found_by": "The clean boundary is flat, ordered and at 0 K. 2,195 trials on interatomic potentials, ranked by the learned potential PET-MAD, proposed its forms. r²SCAN relaxed the best in a periodic bicrystal, whose boundaries are about 14 Å apart, and this is the lowest that ended soundly, or the simplest that ties with it. It was then set between two perfect crystals at r²SCAN's lattice, which were held at the offset of that bicrystal's grains, and r²SCAN relaxed the 20 Å between them again, in a slab with about 7 Å or more of each.", "tests": "On 15 ordered grain boundaries in 11 conductors, 25 Å of each crystal in the slab changed the resistance by at most 0.5%. Relaxing a region about 10 Å thicker around each of those boundaries changed its resistance by at most 2%. As a second code, SIESTA with TBtrans repeated 200 of our smaller ordered boundaries in PBEsol, on the same structures and by the same formula. Of those, 95 had a guest, and 183 were drawn at random. It gave no result on 2 more. Our DFT code's whole resistance differed from SIESTA's by a median 1.3%, and by at most 20%.", "lab_check": "This method missed its lab check. As a share of what measured polycrystals show for each boundary crossed, which is itself uncertain by up to twofold, the median resistance of clean coincidence boundaries was about 90% in Al, 20% in Cu and 20% in Ni. Against less certain measurements it was about 50% in Au and 80% in Mo. Aluminium's coherent twin resisted 9 times as much as in its one measurement, in each of two programs. Earlier studies by this method missed too, as real boundaries in bulk metals resisted more than the calculated ones.", "results": {"r²SCAN": {"specific_resistance_fOhm_m2": 0.631, "conductance_per_fOhm_m2": 0.8601, "perfect_crystal's_ballistic_conductance_per_fOhm_m2": 1.88, "percent_of_channels_reflected": 54.2, "program's_estimate_of_the_k_sum's_error_in_the_conductance_percent": 0.8}, "PBEsol": {"specific_resistance_fOhm_m2": 0.604, "conductance_per_fOhm_m2": 0.8845, "perfect_crystal's_ballistic_conductance_per_fOhm_m2": 1.9, "percent_of_channels_reflected": 53.4, "program's_estimate_of_the_k_sum's_error_in_the_conductance_percent": 0.8}, "LAK": {"specific_resistance_fOhm_m2": 0.662, "conductance_per_fOhm_m2": 0.8323, "perfect_crystal's_ballistic_conductance_per_fOhm_m2": 1.85, "percent_of_channels_reflected": 55.1, "program's_estimate_of_the_k_sum's_error_in_the_conductance_percent": 0.8}}, "range_across_methods_as_percent_of_their_mean": 9.2, "resistivity_that_one_such_boundary_across_a_line_every_10_nm_would_add_uOhm_cm": {"r²SCAN": 6.31, "PBEsol": 6.04, "LAK": 6.62}, "copper_calculated_likewise": {"boundary": "Σ5 (210)[001] symmetric tilt boundary", "specific_resistance_fOhm_m2": {"r²SCAN": 0.142, "PBEsol": 0.14, "LAK": 0.146}, "this_boundary's_over_that": {"r²SCAN": 4.4, "PBEsol": 4.3, "LAK": 4.5}}, "the_boundary": {"about": "In r²SCAN, for the clean boundary in the periodic bicrystal. A bond joins atoms within 3.99 Å. An atom is disturbed if its neighbours lie, as a root mean square, over a tenth of the shortest bond from their places in either grain.", "lattice_constants_A": [3.303, 3.303, 3.303], "energy_J_m2": 1.003, "excess_volume_A3_per_A2": 0.1, "repeat's_area_A2": 20.4, "the_boundary's_plane_is": "no mirror or glide plane", "disturbed_atoms_per_nm2": 29.4, "net_bonds_missing_per_nm2": 0.0, "shortest_distances_A": {"bicrystal": {"Nb–Nb": 2.6}, "bulk": {"Nb–Nb": 2.86}}}, "its_electrons": {"method": "r²SCAN", "percent_reflected_at_0.15_eV_below_the_Fermi_level_at_it_and_0.15_eV_above": [55, 54, 54], "least_and_most_Bader_charge_e": {"between_the_crystals": {"Nb": [-0.16, 0.11]}, "in_the_lower_crystal": {"Nb": -0.01}}}, "structure": {"repeat_in_the_plane_A": [[2.8609, 0.0, 0.0], [-0.9536, 7.1362, 0.0]], "lower_crystal": {"fills_the_heights_below_A": 4.869, "vectors_A": [[2.8609, 0.0, 0.0], [-0.9536, 7.1362, 0.0], [-0.9536, 2.5486, 0.8829]], "atoms_A": [["Nb", 2.576, 1.028, 7.077]]}, "atoms_between_A": [["Nb", 0.669, 3.073, 5.286], ["Nb", -0.277, 5.621, 6.206], ["Nb", 2.59, 1.048, 7.064], ["Nb", 1.631, 3.568, 7.95], ["Nb", 0.677, 6.114, 8.866], ["Nb", 0.684, 1.581, 9.687], ["Nb", -0.262, 4.088, 10.663], ["Nb", 1.599, 6.614, 11.402], ["Nb", 1.777, 2.173, 12.325], ["Nb", 0.567, 4.597, 13.622], ["Nb", -0.458, 7.124, 13.813], ["Nb", 1.287, 2.333, 15.123], ["Nb", 1.18, 7.022, 16.257], ["Nb", 2.254, 4.496, 16.628], ["Nb", 0.34, 2.066, 17.801], ["Nb", 0.307, 6.572, 18.689], ["Nb", 1.268, 4.041, 19.487], ["Nb", 2.215, 1.551, 20.451], ["Nb", -0.655, 6.098, 21.265], ["Nb", 0.294, 3.558, 22.185], ["Nb", 1.25, 1.022, 23.07], ["Nb", 1.23, 5.597, 23.94]], "upper_crystal": {"fills_the_heights_above_A": 24.388, "vectors_A": [[-2.8609, 0.0, 0.0], [0.9536, -7.1362, 0.0], [0.9536, -2.5486, 0.8829]], "atoms_A": [["Nb", -0.669, 6.108, 21.298]]}}, "run_times": ["r²SCAN relaxation between two leads, in our DFT code (38 atoms): 209 s on 16 vCPUs (Intel Xeon).", "r²SCAN transmission in our DFT code (56 atoms): 846 s on 16 vCPUs (Intel Xeon 6975P-C).", "PBEsol transmission in our DFT code (56 atoms): 1,378 s on 16 vCPUs (Intel Xeon).", "LAK transmission in our DFT code (56 atoms): 619 s on 16 vCPUs (AMD EPYC)."]}